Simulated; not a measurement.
{"formula": "Ni2TaAl", "space_group": "Fm-3m", "property": "relaxed structure and formation energy", "method": {"name": "r²SCAN", "program": "dft", "known_error": "On alloys and other crystals with few anions or none in our tests, it missed measured formation enthalpies by 0.05 eV per atom and volumes by 1.5% on average."}, "notes": ["A learned potential took the relaxation's first steps, and DFT finished it. No distortion of lower symmetry was looked for, except any that an order of spins or orbitals brings, so the crystal may be unstable against one.", "The values with spin–orbit coupling rest on a further run, with no atom moved. All the others leave it out.", "The hull is built from a list of measured and predicted phases of these elements, in the same method. Most of those were relaxed by a learned potential and then loosely by DFT, which in a few left the potential's cell as it was.", "In our tests the cohesive energies of 22 transition metals missed by 0.4 eV per atom on average, and a compound carries its elements' errors in proportion.", "The states at the Fermi level are averaged over about 0.1 eV.", "A real form can lie above another if it is made at high pressure or temperature. DFT can also misrank two forms, as r²SCAN puts rutile above anatase, and hcp Co above bcc."], "structure": {"cell": {"a": 5.935}, "sites": [["Ni", "8c", 0.25, 0.25, 0.25], ["Ta", "4a", 0, 0, 0], ["Al", "4b", 0.5, 0.5, 0.5]], "relaxed_in": "r²SCAN", "before_relaxation": {"source": "a calculated one from the Materials Project", "space_group": "Fm-3m", "cell": {"a": 5.935}, "sites": [["Ni", "8c", 0.25, 0.25, 0.25], ["Ta", "4a", 0, 0, 0], ["Al", "4b", 0.5, 0.5, 0.5]]}}, "values": {"formation_energy_eV_per_atom": -0.474, "energy_above_hull_meV_per_atom": 13, "cohesive_energy_eV_per_atom": 5.69, "band_gap_eV": 0.0, "states_at_fermi_level_per_eV_per_atom": 0.51, "unenhanced_sommerfeld_coefficient_mJ_per_K2_per_mol_of_atoms": 1.2, "density_g_per_cm3": 10.34, "volume_Å3_per_atom": 13.07, "magnetic_order": "none", "formation_energy_with_spin_orbit_eV_per_atom": -0.474, "band_gap_with_spin_orbit_eV": 0.0, "states_at_fermi_level_with_spin_orbit_per_eV_per_atom": 0.53, "dimensions_of_bonding": 3, "is_polar": false, "nearest_neighbours_Å": {"Ni–Al": 2.57, "Ni–Ta": 2.57}, "neighbours": {"Ni": "4 Ta at 2.57 Å, 4 Al at 2.57 Å and 6 Ni at 2.97 Å", "Ta": "8 Ni at 2.57 Å and 6 Al at 2.97 Å", "Al": "8 Ni at 2.57 Å and 6 Ta at 2.97 Å"}, "lowest_mixture_of_other_formulas": [{"formula": "NiAl", "space_group": "Pm-3m", "share_of_atoms": 0.5, "formation_energy_eV_per_atom": -0.676, "structure_is_from": "the Materials Project"}, {"formula": "Ta2Ni", "space_group": "I4/mcm", "share_of_atoms": 0.3, "formation_energy_eV_per_atom": -0.253, "structure_is_from": "the Materials Project"}, {"formula": "TaNi3", "space_group": "I4/mmm", "share_of_atoms": 0.2, "formation_energy_eV_per_atom": -0.341, "structure_is_from": "the Materials Project"}], "energy_above_that_mixture_meV_per_atom": 8}, "measured": ["Measured: Sommerfeld coefficient 2.502 mJ/(K²·mol of atoms) (Heusler).", "Measured: band gap 0 eV (Heusler, a metal, no gap)."], "notes_on_the_results": {"notes": ["The formation energy is relative to ferromagnetic fcc Ni, bcc Ta and fcc Al.", "The crystal lies 13 meV per atom above another structure of this formula, one from Alexandria in space group P6_3/mmc. That structure has a formation energy of −0.488 eV per atom and 13.3 Å³ per atom, and is listed with 8 atoms in its primitive cell. On its own mesh of k-points, that structure's gap is zero in r²SCAN (a full calculation may find another magnetic order).", "The relaxed crystal is itself among the listed phases, one from the Materials Project, and the Materials Project or the COD lists a sample in its space group.", "No lower state came from starting with parallel or opposed spins."]}, "run_times": {"relaxation_and_ground_state": ["r²SCAN single point, 11 runs: from 2 s (4 atoms, 9×9×9 k-mesh, light settings) to 31 s (8 atoms, 432 k-points, spin-polarised, light settings) on 4 vCPUs, summing to 2.0 min.", "r²SCAN relaxation, 2 runs (4 atoms, 4 steps): 6 s (9×9×9 k-mesh) and 24 s (16×16×16 k-mesh) on 4 vCPUs (Intel Xeon).", "r²SCAN single point with band energies (4 atoms, 1,024 k-points, bands at 145 k-points): 9 s on 4 vCPUs (Intel Xeon Platinum 8488C).", "r²SCAN single point with density of states (4 atoms, 14×14×14 k-mesh): 7 s on 4 vCPUs (Intel Xeon 6975P-C).", "r²SCAN+SOC single point with density of states (4 atoms, 14×14×14 k-mesh): 19 s on 16 vCPUs (Intel Xeon).", "Together these used 16 vCPU-minutes."]}}